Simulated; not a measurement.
{"formula": "KInGa2Br8", "space_group": "P-3", "property": "refractive index and optical absorption", "method": {"name": "r²SCAN+rVV10 by independent particles, moved to HSE06's gap, without excitons, local fields, phonons or spin–orbit coupling", "program": "dft", "known_error": "In our tests on 54 crystals with direct gaps over 1.2 eV, it missed the refractive index measured below the gap by 3% on average, while Abbe numbers were about a quarter too high, and absorption near the edge was often only half the measured."}, "notes": ["The onsets share the error of HSE06's gap. In our tests on 31 oxides and halides of Zn, Cd, Ga, In, Ge, Sn or Sb, HSE06's gap was nearly always narrower than the measured one, by 0.55 eV on average.", "The remaining notes are on the crystal's structure and ground state.", "The gap of a halide in r²SCAN+rVV10 is typically 25 to 35% too narrow, by our tests."], "values": {"refractive_index_at_long_wavelengths": 1.86, "electronic_permittivity": 3.48, "refractive_index_at_589_nm": 1.93, "refractive_index_at_589_nm_by_polarisation": {"across c": 1.91, "along c": 1.96}, "birefringence_at_long_wavelengths": 0.042, "birefringence_at_589_nm": 0.053, "abbe_number": 19, "onset_of_direct_absorption_at_1_per_μm_eV": 3.64, "onset_above_band_gap_eV": 0.03, "onset_of_direct_absorption_at_10_per_μm_eV": 4.02, "direct_absorption_at_589_nm_per_μm": 0, "efficiency_of_an_ideal_solar_cell_0.5_μm_thick_by_direct_absorption_percent": 0.7}, "structure": {"cell": {"a": 6.712, "c": 10.797}, "sites": [["K", "1a", 0, 0, 0], ["In", "1b", 0, 0, 0.5], ["Ga", "2d", "1/3", "2/3", 0.217], ["Br", "2d", "1/3", "2/3", 0.0013], ["Br", "6g", -0.0012, 0.3397, 0.2852]], "relaxed_in": "r²SCAN+rVV10", "starting_structure": "a calculated one from the Alexandria database"}, "ground_state": {"method": "r²SCAN+rVV10", "program": "dft", "energy_above_hull_meV_per_atom": 38, "magnetic_order": "none"}, "notes_on_the_results": {"notes": ["Every transition is moved up by 0.55 eV, which makes the least direct gap 3.60 eV, as in HSE06. That is also its band gap.", "The transition across r²SCAN+rVV10's least direct gap, at A, is allowed: its Kane energy 2|p|²/m is 2.54 eV, as a mean over polarisations (0.00 across c and 7.6 along c).", "Some polarisation reaches 1 per μm at 3.60 eV, and at 3.96 eV all of them do, a spread of 0.35 eV. By axis, it is first reached at 3.96 eV across c and 3.60 eV along c.", "Up to 11 eV, the mean ε₂, smoothed by 0.1 eV, has peaks of 1.7 at 4.2 eV, 4.2 at 5.5 eV, 4.8 at 8.3 eV and 4.0 at 10.3 eV."]}, "run_times": {"this_property": ["HSE06 single point with band energies (12 atoms, 18 k-points, bands at 4 k-points): 14 s on 16 vCPUs (AMD EPYC).", "r²SCAN+rVV10 single point with independent-particle optics (12 atoms, 48 k-points, 124 bands, k·p interpolation between the k-points): 92 s on 4 vCPUs (Intel Xeon).", "r²SCAN+rVV10 single point with independent-particle optics (12 atoms, 48 k-points, 1 k-point for the optics, 30 empty bands): 52 s on 4 vCPUs (Intel Xeon).", "Together these used 13 vCPU-minutes."]}}